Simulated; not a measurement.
{"formula": "NbSbO4", "space_group": "Pna2_1", "property": "phonon spectrum", "method": {"name": "harmonic phonons by finite displacements in r²SCAN", "program": "The DFT code for the forces and phonopy 4.13 for the interpolation, with our own scripts for the force constants and sums", "known_error": "In our tests of r²SCAN on insulators without moments, the highest optical frequency at Γ, without any longitudinal shift, was typically 1.3% from the measured one (91 crystals) and the entropy at 298 K 1.2% (62), with nine in ten within about 6 and 4%, but one soft polar mode was 30% too low."}, "notes": ["The force constants are from frozen waves at 8 distinct wavevectors, on a superlattice that is at least 9 Å across.", "The LO–TO splitting is from Born charges and ε∞ found by perturbation theory with r²SCAN.", "The optical frequencies at Γ are without the shift of the longitudinal modes.", "The sums over the modes are given whether or not the crystal survives to each temperature, and leave out anharmonicity and thermal expansion.", "An instability between the calculated wavevectors could be missed, as could a weak one to a uniform strain.", "The Debye temperature is that of a Debye spectrum with the same mean frequency, and can lie far from the usual one, which rests on the sound waves.", "The dispersion's lines are in the reciprocal axes of the conventional cell, and run from Γ up to the wave that doubles the primitive cell. A point with * is interpolated, which is least sure for the lowest branches, and can make a real mode imaginary. At ζ = 0 the longitudinal modes have their shift for that direction. On a superlattice under 10 Å across, a low mode with * can be off by half or more, as one was in our test of HfVGe. Here the interpolation may well make the lowest modes too soft.", "Wavevectors q are in the reciprocal axes of the conventional cell.", "The values leave out spin–orbit coupling.", "The remaining notes are on the crystal's structure and ground state.", "The gap in r²SCAN is typically 20 to 30% too narrow, by our tests."], "caution": "Some of these results are doubtful; see the notes after them.", "values": {"has_imaginary_modes": false, "highest_frequency_cm-1": 908, "optical_frequencies_at_gamma_cm-1": [45, 48, 68, 91, 92, 94, 100, 110, 119, 125, 128, 133, 143, 148, 151, 169, 184, 196, 196, 200, 201, 211, 222, 236, 240, 240, 247, 247, 260, 263, 267, 289, 289, 290, 307, 317, 330, 335, 338, 339, 363, 382, 384, 384, 393, 406, 417, 418, 427, 479, 481, 483, 490, 508, 511, 531, 592, 594, 608, 613, 626, 651, 653, 694, 707, 745, 800, 899, 899], "highest_longitudinal_frequency_at_gamma_cm-1": 908, "frequencies_at_zone_boundary_cm-1": {"q = (0, 0, 1/2)": [33, 33, 38, 38, 73, 73, 79, 79, 102, 102, 119, 119, 121, 121, 154, 154, 180, 180, 180, 180, 190, 190, 205, 205, 210, 210, 236, 236, 247, 247, 259, 259, 267, 267, 287, 287, 305, 305, 316, 316, 343, 343, 368, 368, 378, 378, 404, 404, 418, 418, 424, 424, 480, 480, 498, 498, 514, 514, 593, 593, 612, 612, 640, 640, 650, 650, 709, 709, 799, 799, 899, 899], "q = (0, 1/2, 1/2)": [40, 40, 73, 73, 89, 89, 99, 99, 119, 119, 129, 129, 145, 145, 150, 150, 159, 159, 177, 177, 207, 207, 215, 215, 240, 240, 250, 250, 256, 256, 262, 262, 267, 267, 270, 270, 290, 290, 313, 313, 331, 331, 347, 347, 373, 373, 390, 390, 407, 407, 418, 418, 479, 479, 506, 506, 522, 522, 549, 549, 609, 609, 658, 658, 687, 687, 694, 694, 817, 817, 900, 900], "q = (1/2, 0, 0)": [53, 53, 81, 81, 88, 88, 100, 100, 124, 124, 134, 134, 152, 152, 159, 159, 173, 173, 188, 188, 196, 196, 210, 210, 217, 217, 236, 236, 249, 249, 266, 266, 270, 270, 287, 287, 310, 310, 334, 334, 336, 336, 352, 352, 361, 361, 379, 379, 400, 400, 421, 421, 484, 484, 518, 518, 532, 532, 555, 555, 616, 616, 620, 620, 686, 686, 697, 697, 864, 864, 873, 873], "q = (0, 1/2, 0)": [53, 53, 72, 72, 80, 80, 95, 95, 117, 117, 129, 129, 146, 146, 153, 153, 171, 171, 175, 175, 201, 201, 211, 211, 240, 240, 248, 248, 253, 253, 258, 258, 268, 268, 280, 280, 294, 294, 308, 308, 336, 336, 349, 349, 376, 376, 385, 385, 402, 402, 423, 423, 482, 482, 502, 502, 519, 519, 549, 549, 609, 609, 659, 659, 687, 687, 694, 694, 817, 817, 900, 900], "q = (1/2, 1/2, 0)": [54, 54, 63, 63, 78, 78, 90, 90, 115, 115, 123, 123, 140, 140, 158, 158, 175, 175, 178, 178, 188, 188, 207, 207, 231, 231, 232, 232, 254, 254, 275, 275, 294, 294, 299, 299, 310, 310, 316, 316, 337, 337, 345, 345, 376, 376, 378, 378, 429, 429, 430, 430, 487, 487, 488, 488, 510, 510, 518, 518, 592, 592, 596, 596, 687, 687, 690, 690, 860, 860, 865, 865], "q = (1/2, 1/2, 1/2)": [55, 55, 66, 66, 77, 77, 96, 96, 119, 119, 122, 122, 143, 143, 146, 146, 163, 163, 180, 180, 199, 199, 206, 206, 235, 235, 239, 239, 248, 248, 271, 271, 292, 292, 301, 301, 313, 313, 314, 314, 332, 332, 354, 354, 372, 372, 379, 379, 418, 418, 434, 434, 473, 473, 492, 492, 502, 502, 546, 546, 586, 586, 596, 596, 676, 676, 699, 699, 861, 861, 864, 864], "q = (1/2, 0, 1/2)": [73, 73, 73, 73, 88, 88, 88, 88, 132, 132, 132, 132, 153, 153, 153, 153, 184, 184, 184, 184, 197, 197, 197, 197, 226, 226, 226, 226, 258, 258, 258, 258, 285, 285, 285, 285, 313, 313, 313, 313, 351, 351, 351, 351, 368, 368, 368, 368, 414, 414, 414, 414, 496, 496, 496, 496, 547, 547, 547, 547, 619, 619, 619, 619, 691, 691, 691, 691, 868, 868, 868, 868]}, "dispersion_cm-1": {"(ζ, 0, 0)": {"ζ = 0": [0, 0, 0, 45, 48, 68, 91, 92, 95, 100, 110, 119, 125, 128, 134, 143, 151, 156, 169, 188, 196, 197, 201, 210, 211, 222, 236, 240, 241, 247, 259, 260, 263, 279, 289, 290, 296, 307, 330, 335, 338, 339, 363, 365, 382, 384, 393, 401, 406, 417, 427, 429, 479, 483, 489, 508, 511, 531, 533, 592, 608, 613, 626, 626, 651, 693, 693, 745, 794, 821, 899, 899], "ζ = 1/4*": [34, 38, 61, 66, 76, 82, 89, 106, 111, 113, 125, 133, 134, 139, 144, 145, 154, 161, 179, 185, 188, 197, 202, 206, 216, 224, 231, 238, 249, 257, 264, 270, 273, 280, 281, 296, 309, 318, 320, 322, 334, 344, 351, 355, 369, 377, 380, 399, 404, 408, 423, 429, 483, 484, 498, 521, 523, 534, 536, 568, 598, 608, 630, 650, 656, 668, 722, 728, 808, 840, 890, 897], "ζ = 1/2": [53, 53, 81, 81, 88, 88, 100, 100, 124, 124, 134, 134, 152, 152, 159, 159, 173, 173, 188, 188, 196, 196, 210, 210, 217, 217, 236, 236, 249, 249, 266, 266, 270, 270, 287, 287, 310, 310, 334, 334, 336, 336, 352, 352, 361, 361, 379, 379, 400, 400, 421, 421, 484, 484, 518, 518, 532, 532, 555, 555, 616, 616, 620, 620, 686, 686, 697, 697, 864, 864, 873, 873]}, "(0, ζ, 0)": {"ζ = 0": [0, 0, 0, 45, 48, 72, 91, 92, 94, 100, 110, 119, 128, 128, 133, 143, 148, 161, 169, 184, 196, 200, 201, 211, 216, 236, 240, 241, 243, 247, 260, 261, 263, 267, 289, 289, 299, 307, 317, 330, 335, 338, 363, 375, 382, 384, 385, 399, 406, 418, 420, 427, 479, 481, 489, 490, 508, 531, 592, 594, 606, 608, 626, 643, 653, 693, 707, 745, 797, 800, 899, 908], "ζ = 1/4*": [31, 45, 48, 68, 70, 80, 84, 101, 104, 109, 115, 116, 136, 138, 148, 149, 154, 170, 173, 189, 192, 199, 203, 219, 226, 229, 236, 248, 253, 253, 256, 260, 264, 270, 283, 288, 293, 304, 320, 321, 335, 340, 347, 361, 376, 378, 385, 390, 404, 412, 419, 437, 480, 484, 496, 500, 508, 527, 557, 566, 606, 617, 632, 648, 683, 686, 718, 730, 788, 814, 898, 907], "ζ = 1/2": [53, 53, 72, 72, 80, 80, 95, 95, 117, 117, 129, 129, 146, 146, 153, 153, 171, 171, 175, 175, 201, 201, 211, 211, 240, 240, 248, 248, 253, 253, 258, 258, 268, 268, 280, 280, 294, 294, 308, 308, 336, 336, 349, 349, 376, 376, 385, 385, 402, 402, 423, 423, 482, 482, 502, 502, 519, 519, 549, 549, 609, 609, 659, 659, 687, 687, 694, 694, 817, 817, 900, 900]}, "(0, 0, ζ)": {"ζ = 0": [0, 0, 0, 48, 61, 68, 91, 93, 94, 110, 119, 120, 125, 133, 143, 148, 151, 169, 184, 191, 197, 200, 200, 211, 216, 222, 236, 240, 241, 247, 247, 260, 266, 267, 289, 290, 290, 311, 317, 330, 335, 339, 363, 371, 384, 384, 393, 406, 417, 418, 418, 427, 479, 481, 483, 508, 511, 531, 591, 594, 608, 613, 626, 648, 651, 653, 707, 711, 798, 800, 899, 899], "ζ = 1/4*": [17, 20, 37, 44, 55, 71, 87, 91, 96, 113, 114, 120, 122, 123, 148, 154, 163, 172, 186, 189, 191, 197, 201, 210, 211, 217, 235, 239, 245, 247, 253, 260, 266, 267, 288, 288, 294, 313, 317, 319, 340, 342, 363, 373, 377, 382, 399, 406, 418, 418, 420, 427, 480, 480, 487, 506, 511, 524, 592, 594, 610, 613, 631, 648, 649, 652, 708, 710, 798, 800, 899, 899], "ζ = 1/2": [33, 33, 38, 38, 73, 73, 79, 79, 102, 102, 119, 119, 121, 121, 154, 154, 180, 180, 180, 180, 190, 190, 205, 205, 210, 210, 236, 236, 247, 247, 259, 259, 267, 267, 287, 287, 305, 305, 316, 316, 343, 343, 368, 368, 378, 378, 404, 404, 418, 418, 424, 424, 480, 480, 498, 498, 514, 514, 593, 593, 612, 612, 640, 640, 650, 650, 709, 709, 799, 799, 899, 899]}}, "density_of_states": {"bin_width_cm-1": 50, "percent_of_modes": [2, 9, 9, 10, 10, 11, 8, 8, 5, 4, 6, 2, 4, 4, 2, 0, 2, 3, 0]}, "mean_frequency_cm-1": 345, "mean_frequency_by_element_cm-1": {"Nb": 251, "Sb": 150, "O": 417}, "debye_temperature_of_the_mean_frequency_K": 662, "widest_gap_cm-1": 42, "branch_groups": [{"branches": 52, "range_cm-1": [0, 437], "kinetic_energy_percent": {"O": 56, "Sb": 22, "Nb": 21}}, {"branches": 16, "range_cm-1": [472, 745], "kinetic_energy_percent": {"O": 93}}, {"branches": 4, "range_cm-1": [787, 908], "kinetic_energy_percent": {"O": 94}}], "zero_point_energy_meV_per_atom": 64.1, "vibrational_free_energy_meV_per_atom": {"50 K": 64, "100 K": 62, "200 K": 51, "298 K": 33, "600 K": -59, "1000 K": -236}, "vibrational_entropy_J_per_K_mol_atoms": {"50 K": 1.8, "100 K": 5.8, "200 K": 14.2, "298 K": 21.2, "600 K": 36.3, "1000 K": 48.4}, "isochoric_heat_capacity_J_per_K_mol_atoms": {"50 K": 3.4, "100 K": 8.6, "200 K": 15.7, "298 K": 19.4, "600 K": 23.2, "1000 K": 24.3}, "isochoric_specific_heat_at_298_K_J_per_g_K": 0.417, "mean_on_site_force_constant_N_per_m": {"Nb": 483, "Sb": 251, "O": 205}, "rms_displacement_along_one_axis_at_298_K_Å": null, "rms_displacement_along_one_axis_at_0_K_Å": null, "rms_displacement_by_axis_at_298_K_Å": null}, "structure": {"cell": {"a": 5.567, "b": 4.93, "c": 11.915}, "sites": [["Nb", "4a", 0.1066, 0.014, 0], ["Sb", "4a", 0.0405, 0.4521, 0.253], ["O", "4a", 0.0768, 0.7025, 0.4361], ["O", "4a", 0.138, 0.2188, 0.5373], ["O", "4a", 0.1474, 0.8343, 0.8359], ["O", "4a", 0.1729, 0.1667, 0.1462]], "relaxed_in": "r²SCAN", "starting_structure": "a measured one from the Crystallography Open Database"}, "ground_state": {"method": "r²SCAN", "program": "dft", "energy_above_hull_meV_per_atom": 0, "magnetic_order": "none"}, "notes_on_the_results": {"notes": ["No mode is imaginary at the wavevectors that were calculated. Between them the interpolation dips to 13i cm⁻¹ in a few modes, which is probably its own error. Calculated directly at q = (0, 1/6, 1/6), where it gave 13i, the lowest mode is 27 cm⁻¹.", "The zone's boundary is listed only where a wave doubles the cell. The softest mode there has 48% of its kinetic energy on Sb, 30% on Nb and 23% on O.", "The displacements are unsettled and may be far off, and the sums at 50 to 200 K are less sure than the rest, since they rest on the longest waves, which the interpolation makes too soft."]}, "run_times": {"this_property": ["r²SCAN single point (24 atoms, 64 k-points): 26 s on 4 vCPUs (AMD EPYC).", "r²SCAN single point, 201 runs: from 12 s (24 atoms, 64 k-points) to 4.0 min (144 atoms, 15 k-points) on 16 vCPUs (AMD EPYC), summing to 3.0 h.", "r²SCAN DFPT permittivity and Born charges with their ground state (24 atoms, 24 k-points, further k-points of its own for the field's response): 39 s on 16 vCPUs (AMD EPYC).", "phonopy, phonon spectrum and thermal properties from given force constants (24 atoms): 11 s on 4 vCPUs (Intel Xeon).", "phonopy, phonon density of states from given force constants (24 atoms): 2 s on 4 vCPUs (Intel Xeon).", "phonopy, phonon dispersion from given force constants (24 atoms): 1 s on 4 vCPUs (Intel Xeon).", "Together these used 48 vCPU-hours."]}}